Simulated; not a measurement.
{"formula": "NaAuI2", "space_group": "R-3m", "property": "orbital make-up of the electronic states", "method": {"name": "r²SCAN+rVV10, with Löwdin's projections of the states", "program": "our DFT code", "known_error": "In our tests on 61 crystals, our DFT code and VASP agreed within 0.05 eV on a centre and 1 point on a share nine times in ten, but another choice of orbitals often changes a share by 10 to 60% of itself, and typically moves a centre by 0.1 eV, or by 0.3 for an early metal's d and 0.7 for a metal's p."}, "notes": ["Our DFT code projects the states on free atoms' orbitals, made orthogonal by Löwdin's method, and our own script averages over energy, so counts and shares are approximate.", "A shell's centre is the mean energy of the middle 80% of its filled states, over all its element's atoms, and its marks are the means around their 10% and 90% points. Its count includes its share of the bonds, so a formally empty shell has one too.", "Energies are from the valence-band top, and states are counted down to −12 eV, or −17 for I 5p. A shell may have gaps between its marks, so its centre is a mean and needn't be a level. Weight in a distant band can pull a mark far out, and the centre too.", "The shares of the highest filled and the lowest empty state are means over any states that are degenerate with them. Those within 0.3 eV can differ, since a flatter band nearby can outweigh that state.", "These states are calculated without spin–orbit coupling, which would split Au 5d and I 5p.", "The remaining notes are on the crystal's structure and ground state.", "In our tests on compounds of Rh, Ir, Pd, Pt or Au with oxygen or a halogen, the gap in r²SCAN+rVV10 was typically 30 to 50% narrower than HSE06's, which may itself be too wide.", "With spin–orbit coupling a gap in r²SCAN+rVV10 is usually too narrow, so it needn't be nearer the real one than the gap without."], "caution": "Some of these results are doubtful; see the notes after them.", "structure": {"cell": {"a": 4.64, "c": 25.217}, "sites": [["Na", "3a", 0, 0, 0], ["Au", "3b", 0, 0, 0.5], ["I", "6c", 0, 0, 0.3988]], "relaxed_in": "r²SCAN+rVV10", "starting_structure": "a calculated one from the Alexandria database"}, "values": {"filled_shells": {"Au 5d": {"electrons_per_atom": 9.7, "centre_eV": -1.95, "lower_mark_eV": -3.5, "upper_mark_eV": -0.8}, "I 5p": {"electrons_per_atom": 5.5, "centre_eV": -1.73, "lower_mark_eV": -3.7, "upper_mark_eV": -0.4}}, "shares_within_0.3_eV_of_the_valence_band_top_percent": {"I 5p": 76, "Au 5d": 23, "the rest": 1}, "shares_within_0.3_eV_of_the_conduction_band_bottom_percent": {"I 5p": 21, "Au 5d": 8, "the rest": 71}, "shares_of_the_highest_filled_state_percent": {"I 5p": 79, "Au 5d": 21, "the rest": 1}, "shares_of_the_lowest_empty_state_percent": {"I 5p": 17, "Au 5d": 9, "the rest": 74}}, "ground_state": {"method": "r²SCAN+rVV10", "program": "our DFT code", "energy_above_hull_meV_per_atom": 126, "magnetic_order": "none"}, "notes_on_the_results": {"notes": ["The rest of the states lies in shells that aren't named, such as most elements' outer s, or in no orbital, as between the atoms. At the conduction-band bottom it is so large that the named shells are a poor description. Most metals' empty p shells aren't projected on, so their neighbours' counts and shares take in part of that weight."]}, "run_times": {"this_property": ["Our DFT code, r²SCAN+rVV10 single point with density of states (4 atoms, 7×7×7 k-mesh, 14×14×14 k-mesh for the density of states): 13 s on 16 vCPUs (Intel Xeon)."]}}